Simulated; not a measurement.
{"formula": "Sr3ZnNiO6", "space_group": "R-3c", "property": "lattice thermal conductivity", "of": {"temperature_K": 300}, "method": {"name": "the phonons' Boltzmann equation with three-phonon, four-phonon and isotope scattering, and wave-like tunnelling between branches, on forces from r²SCAN+U", "program": "The DFT code, phono3py 4.13 and FourPhonon 1.3, with our own scripts for the force constants", "known_error": "In our test of r²SCAN near 300 K on 44 crystals that are bonded in three dimensions, it lay typically 13% above single crystals' measured values and 50% above polycrystals', and one in ten was off by a factor of 2."}, "notes": ["The crystal is taken as perfectly ordered, and any mixing of its elements on one kind of site, as in a solid solution, would usually lower the conductivity, and greatly if their masses differ widely.", "The conductivity is a mean over directions, for the perfect lattice as it is at 0 K, whether or not that survives to this temperature.", "The force constants were fitted to the forces in 64 randomly displaced supercells, with Born charges found by perturbation theory with r²SCAN+U.", "The strongest bonds set the cubic forces' share, which says little of a loosely held atom.", "The carriers' medians are weighted by the heat that each mode carries, and that of the free path needn't be the product of the other two. These medians follow whichever modes still carry the heat, so more scattering can raise them.", "Branches are counted from the lowest at each wavevector.", "The phonons' mesh has 375 wavevectors, and a listed mode's share of the heat is that of all its equivalent wavevectors together. The modes nearest Γ also stand for the longer waves that the mesh misses, so their shares, and those of the lowest frequencies, depend on the mesh.", "Tunnelling between branches is in the conductivity, and is left out of the shares of the heat and of the medians.", "Wavevectors q are in the reciprocal axes of the conventional cell.", "The remaining notes are on the crystal's structure and ground state.", "In a compound of low-spin Fe, Co or Ni without moments, the gap in r²SCAN+U can be too wide as well as too narrow."], "values": {"conductivity_W_per_m_K": 4.6, "conductivity_by_axis_W_per_m_K": {"a": 4.1, "b": 4.1, "c": 5.6}, "isotopically_pure_conductivity_W_per_m_K": 4.6, "conductivity_in_100_nm_grains_W_per_m_K": 3.3, "conductivity_by_axis_within_one_100_nm_grain_W_per_m_K": {"a": 2.9, "b": 2.9, "c": 4.2}, "frequency_below_which_heat_is_carried_in_100_nm_grains_cm-1": {"50%": 80, "90%": 253}, "percent_of_heat_by_the_lowest_three_branches_in_100_nm_grains": 68, "lattice_thermal_diffusivity_mm2_per_s": 1.7, "isochoric_heat_capacity_MJ_per_m3_K": 2.64, "heat_carriers": {"median_free_path_nm": 32, "median_speed_km_per_s": 3.2, "median_lifetime_ps": 8.6, "percent_of_heat_capacity_that_carries_half_the_heat": 0.64}, "frequency_below_which_heat_is_carried_cm-1": {"50%": 60, "90%": 193}, "percent_of_heat_by_frequency_cm-1": {"0 to 50": 28, "50 to 100": 50, "100 to 150": 8, "150 to 200": 6, "200 to 250": 2, "250 to 300": 2, "300 to 350": 1, "over 350": 5}, "percent_of_heat_by_branch": {"1": 19, "2": 30, "3": 29, "4": 2, "5": 1, "6": 0, "7 to 66": 19}, "modes_that_carry_the_most_heat": [{"branch": 3, "at": "q = (1/5, 0, 0)", "equivalent_wavevectors": 6, "frequency_cm-1": 50, "speed_km_per_s": 6.1, "lifetime_ps": 22, "percent_of_heat": 9.0}, {"branch": 2, "at": "q = (1/5, 0, 0)", "equivalent_wavevectors": 6, "frequency_cm-1": 29, "speed_km_per_s": 3.5, "lifetime_ps": 34, "percent_of_heat": 4.6}, {"branch": 3, "at": "q = (0, 0, 1/5)", "equivalent_wavevectors": 2, "frequency_cm-1": 42, "speed_km_per_s": 6.7, "lifetime_ps": 35, "percent_of_heat": 4.4}, {"branch": 2, "at": "q = (1/5, 0, 1/5)", "equivalent_wavevectors": 6, "frequency_cm-1": 40, "speed_km_per_s": 3.9, "lifetime_ps": 29, "percent_of_heat": 3.8}, {"branch": 2, "at": "q = (0, 1/5, 1/5)", "equivalent_wavevectors": 6, "frequency_cm-1": 40, "speed_km_per_s": 3.8, "lifetime_ps": 27, "percent_of_heat": 3.5}, {"branch": 3, "at": "q = (0, 1/5, 1/5)", "equivalent_wavevectors": 6, "frequency_cm-1": 60, "speed_km_per_s": 5.7, "lifetime_ps": 9.8, "percent_of_heat": 2.8}, {"branch": 3, "at": "q = (1/5, 0, 1/5)", "equivalent_wavevectors": 6, "frequency_cm-1": 60, "speed_km_per_s": 5.6, "lifetime_ps": 10, "percent_of_heat": 2.8}, {"branch": 1, "at": "q = (1/5, 0, 1/5)", "equivalent_wavevectors": 6, "frequency_cm-1": 34, "speed_km_per_s": 3.4, "lifetime_ps": 21, "percent_of_heat": 2.1}], "heat_capacity_weighted_anharmonic_linewidth_percent_of_frequency": 2.4, "cubic_forces_at_classical_thermal_displacements_percent_of_harmonic": 14, "four_phonon_percent_of_heat_carrying_phonons_scattering": 6, "tunnelling_percent_of_conductivity": 10}, "structure": {"cell": {"a": 9.498, "c": 10.833}, "sites": [["Sr", "18e", 0.3652, 0, 0.25], ["Zn", "6a", 0, 0, 0.25], ["Ni", "6b", 0, 0, 0], ["O", "36f", 0.0196, 0.1675, 0.3926]], "relaxed_in": "r²SCAN+U (U = 2.4 eV on Ni)", "starting_structure": "a guess, made by putting other elements into another crystal's structure, and relaxing or resizing it with learned potentials"}, "ground_state": {"method": "r²SCAN+U", "program": "dft", "energy_above_hull_meV_per_atom": 0, "magnetic_order": "none"}, "notes_on_the_results": {"notes": ["The conductivity would be 6% higher without four-phonon scattering, and unchanged in the relaxation-time approximation.", "Our own correction for the longest sound waves, which phono3py's mesh samples poorly, gives 14% of the conductivity.", "The grains' walls are taken to scatter every phonon. The conductivity in grains includes 0.46 W/(m K) of tunnelling, which was calculated again with the walls' scattering added to the modes' widths. The values by axis within one grain include tunnelling.", "Tunnelling isn't calculated again for the mean values without four-phonon scattering and with one isotope of each element, but is held at 0.46 W/(m K).", "By the fitted force constants, the lowest optical mode at Γ is 116 cm⁻¹, moving the atoms mostly perpendicular to c, with 58% of its kinetic energy on Zn and 39% on Sr; and the lowest mode of the waves that double the cell, at q = (0, 1/2, 1), is 77 cm⁻¹, moving the atoms mostly along c, with 79% of its kinetic energy on Sr and 21% on O. A mode can be low because its atoms are heavy, so these shares needn't show which atom is held most loosely.", "A separate calculation of its harmonic spectrum, by frozen waves, found no imaginary mode at its own wavevectors."]}, "run_times": {"this_property": ["Drawing of randomly displaced supercells: 2 s on 4 vCPUs (AMD EPYC).", "r²SCAN+U single point, 68 runs: from 11 s (88 atoms, 4 k-points) to 48 s (110 atoms, 12 k-points) on 16 vCPUs (AMD EPYC), summing to 27 min.", "r²SCAN+U DFPT permittivity and Born charges with their ground state (22 atoms, 54 k-points, further k-points of its own for the field's response): 25 s on 16 vCPUs (AMD EPYC).", "phono3py and FourPhonon, phonon Boltzmann transport with three-phonon scattering and randomly sampled four-phonon processes, after a fit of force constants to given forces (22 atoms, 375 three-phonon q-points): 6.5 min on 16 vCPUs (AMD EPYC).", "Together these used 9.0 vCPU-hours."]}}